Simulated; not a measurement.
{"film": "amorphous Ga–Zn oxide (Ga:Zn = 5:1)", "defect": "two H in an oxygen vacancy", "series": "Pairs of H in oxygen vacancies in amorphous Ga–Zn oxide (Ga:Zn = 5:1), from site to site", "method": "Plane-wave PAW DFT in our DFT code, at the one k-point (¼, ¼, ¼) and at the film's own fixed lattice. r²SCAN found the structures, with the middle of a smooth cutoff at 330 eV in the searches and then at 540 eV. HSE06, DD-PBE0 and HISS are single points at those structures, at 510 eV. DD-PBE0 has 1/ε∞ = 0.309 of exact exchange, by the film's calculated ε∞, and HISS is a double range-separated hybrid. An even number of electrons was relaxed without spin, and then tested for a lower magnetic state in r²SCAN, but in the hybrids only at saddles with a narrow gap. \"HSE06, relaxed\" is no single point, but has each structure converged again in HSE06. At each charge DFT relaxed starting structures about the site, and for a full shell that stayed there a learned potential proposed more. The lowest form at the site was taken, which needn't be the lowest in the cell. Where hops were searched, it then settled, step by step, into any lower minimum that it reaches with its electrons kept, either over less than 0.2 eV or, if that minimum is no hop away, by a way no higher than its lowest hop. Values are for the settled form unless they say otherwise. At charge 0 only forms with both H on metals were searched, and others may lie lower. At +2, which was searched less widely, the pair is H₂, or one H on metal with a hydroxyl near it. A formation energy has the Fermi level at the conduction edge, counts O from ½O₂ and H from ½H₂ at rest, and has Kumagai and Oba's correction for a charge's images. A level (q/q′) is the Fermi level at which those charges tie. Levels are counted from the same method's conduction edge in the perfect cell, with its atoms at rest, so a negative one is in the gap and a positive one in the band. That edge is at Γ, from a 2×2×2 mesh. Electrons that spread over more than a quarter of the atoms are the band's, and give no value. Atoms' shares and charges, lengths and harmonic wavenumbers are r²SCAN's. A free energy adds the ideal gas and three modes for each atom that comes or goes, and no other change in the film's vibrations or edges. To see whether the glass itself had relaxed, each full shell's form was undone, with any missing O put back in the best of up to 25 holes. A form one hop away wasn't, and may include such a gain. It's the end of one of the lowest few hops, and others may end lower. In, Ga and Zn count as bonded to O within 2.65, 2.35 and 2.5 Å, and to H within 2.45, 2.2 and 2.25. A bond to O is broken or made if it passes that by 0.15 Å on both sides. Coordinates are in Å from the O, the vacant site, the H or the middle of two H.", "film's_making": "The film is modelled by 8 cubic, periodic and stoichiometric cells of 174 atoms, with no surface and no hydrogen of their own. A learned potential cooled each from a melt, at 10 K/ps from 1,900 to 700 K, at no pressure. r²SCAN relaxed the cells to zero pressure, though a cube keeps a shear stress of about 1 GPa, and aged them: it put a vacancy (neutral, and +2) or a proton at each O, or a hydride beside each metal atom, relaxed, undid that and relaxed again, and kept any form that was over 0.04 eV lower with no O–O or metal–metal bond. A wider search can still find lower ones. A sputtered or ALD film isn't made so, and its structure may differ.", "known_errors": "At 34 sites r²SCAN's search was repeated with twice the effort and another seed. Of their 60 forms, 49 kept their energy within 0.05 eV. Seven came out lower, by up to 0.4 eV (about 30% of r²SCAN's gap), and four higher, by up to 0.75. Forms in five compositions were relaxed again in cells eight times as large, in r²SCAN at the lower cutoff and with no new search. Some bare vacancies then gave their electrons to the band, and fell by 0.4 to 1.5 eV (30% of r²SCAN's gap or more), so the small cell can hold forms that a film wouldn't. They were all three neutral ones whose filled level lay within 0.3 eV of the conduction edge, three of 13 from there to 0.7, and seven of nine at +1 within 0.6, but none of 13 deeper forms. With electrons kept at the defect, 39 levels moved by 0.05 eV (root mean square; 4% of that gap), and 81 formation energies by 0.06, but 20 others, in which more than five atoms move over 0.5 Å, by 0.18 (15%). At the same structures, 16 r²SCAN levels differed in VASP by 0.04 eV, and 40 formation energies by 0.07 (root mean squares; 3 and 5% of the gap). From each method's conduction edge, 29 levels lay on average 0.57 eV higher in r²SCAN than in the RPA with G₀W₀'s edge, and 0.40 higher in HSE06 (19 and 14% of G₀W₀'s gap). DD-PBE0's and HISS's differed from the RPA's by 2 and 5% of it (root mean squares), though their gaps are 17% wider.", "lab_check": "We found no measured thermodynamic level or formation energy of this defect in an amorphous film, so those and their trends with composition are unchecked. HSE06's gap of amorphous InGaZnO₄ is 21% under measured ones, and DD-PBE0's and HISS's are 8 to 9% over.", "cell": {"atoms": "Ga60 Zn12 O102", "side_Å": 12.89, "film's_density_g/cm³": 5.2}, "site": "cell 2, site 108 (Ga3), an O that was chosen at random, apart from its cell's others", "that_O_in_the_perfect_film": {"its_metals_(and_how_many_O_each_has)": "Ga at 1.79 Å (4 O), Ga at 1.88 Å (4 O), Ga at 1.91 Å (5 O)", "Bader_charge_e": -1.31, "electron's_potential_energy_over_the_mean_at_O_eV": -0.79, "atoms_within_3.5_Å_xyz": "O 0.00 0.00 0.00; Ga -1.73 0.43 -0.17; Ga 1.50 0.95 -0.64; Ga 0.63 -0.47 1.74; O 2.37 0.20 0.83; O -1.10 -1.38 2.28; O -2.54 0.69 1.45; O 0.84 1.17 2.65; O 1.76 0.78 -2.38; O -2.85 -0.61 -1.18; O 1.30 -2.10 -1.95; O 1.77 2.62 0.07; O -2.32 2.09 -0.62; O -0.71 -0.25 -3.18; Ga 1.06 -0.80 -3.12; Ga 2.30 1.97 1.74"}, "cell's_gap_eV": {"r²SCAN": 2.14, "HSE06": 3.33, "DD-PBE0": 4.63, "HISS": 4.25, "HSE06, relaxed": 3.37}, "calculated_static_permittivity_in_the_correction": 11.0, "charges": [{"charge": "+2", "starting_structures": "31, of which 1 went to another place or bonding", "hydrogen_is": "one H on metal and a hydroxyl", "hydrogen": [{"nearest_O_Å": 2.493, "its_metals": "Ga at 1.56 Å (3 O), Ga at 1.84 Å (3 O)", "other_H_Å": 3.148, "Bader_charge_e": -0.43}, {"nearest_O_Å": 0.974, "next_O_Å": 2.06, "between_those_O_Å": 3.01, "nearest_O's_metals": "Ga at 1.88 Å (4 O), Ga at 1.99 Å (5 O)", "other_H_Å": 3.148, "Bader_charge_e": 0.61}], "from_the_chosen_site_Å": 2.11, "film's_change": {"furthest_move": "O by 0.69 Å", "move_over_0.5_Å": "2 O and 1 Ga", "bonds_broken": "2 Ga–O", "bonds_made": "2 Ga–O"}, "atoms_within_3.5_Å_xyz": "H -0.10 -1.12 1.10; H 0.10 1.12 -1.10; O 1.59 -0.28 -0.82; Ga 1.58 -0.40 0.97; O -0.71 1.58 -1.36; Ga -1.62 -0.85 1.31; O -0.69 -1.58 -1.94; O -2.40 0.73 0.88; Ga 1.10 -1.98 -1.59; O 1.73 1.20 1.80; Ga -1.79 2.23 0.03; Zn -0.77 -0.12 -3.21; O -2.72 -1.92 0.29; O 1.34 -3.10 -0.23; O -0.76 3.11 1.19; O 2.05 -1.51 2.29", "H's_wavenumbers_cm⁻¹": [3577, 2020, 1027, 702, 661, 600], "formation_energy_eV": {"r²SCAN": 4.56, "HSE06": 5.0, "DD-PBE0": 6.13, "HISS": 5.97, "HSE06, relaxed": 5.04}, "of_which_the_images'_correction_in_r²SCAN_eV": 0.53, "to_add_for_a_free_energy_eV": {"for its O, against 0.2 bar of O₂": {"100 °C": -0.41}, "for its H, against 0.05 bar of H₂": {"100 °C": 0.76}, "note": "Those two gases can't be in equilibrium together. In H₂, water sets a far lower potential for O, which wasn't calculated."}}, {"charge": "+1", "starting_structures": "2, of which 1 trapped their charge elsewhere in the film and 1 gave electrons to the conduction band", "no_form": "r²SCAN found none here, and the hybrids weren't tried."}, {"charge": "0", "starting_structures": "39", "hydrogen_is": "two H on metals", "hydrogen": [{"nearest_O_Å": 2.504, "its_metals": "Ga at 1.69 Å (3 O), Ga at 1.73 Å (4 O)", "other_H_Å": 2.311, "Bader_charge_e": -0.44}, {"nearest_O_Å": 2.396, "its_metals": "Ga at 1.61 Å (3 O), Ga at 1.76 Å (3 O)", "other_H_Å": 2.311, "Bader_charge_e": -0.45}], "from_the_chosen_site_Å": 0.52, "film's_change": {"furthest_move": "Ga by 0.75 Å", "move_over_0.5_Å": "1 Ga and 4 O", "bonds_broken": "4 Ga–O and 1 Zn–O", "bonds_made": "4 Ga–O and 1 Zn–O"}, "atoms_within_3.5_Å_xyz": "H -0.11 -0.98 0.61; H 0.11 0.98 -0.61; Ga -1.28 0.09 0.02; Ga 1.72 0.90 -0.54; Ga 0.76 -0.81 2.09; O 2.25 -0.04 0.96; O -2.21 0.30 1.60; O -2.18 1.67 -0.46; O -2.42 -0.92 -1.06; O 2.15 0.39 -2.19; O 1.03 0.82 2.99; O -0.40 -0.66 -3.29; O 2.37 2.46 0.19; O 1.52 -2.47 -1.85; O -0.87 -1.66 2.89; Ga 1.39 -1.12 -3.00", "H's_wavenumbers_cm⁻¹": [1906, 1525, 1040, 1004, 796, 528], "formation_energy_eV": {"r²SCAN": 4.01, "HSE06": 3.93, "DD-PBE0": 3.96, "HISS": 4.09, "HSE06, relaxed": 3.93}, "a_lower_form_one_hop_away": {"hop": "from two H on metals to H₂", "barrier_in_r²SCAN_eV": 1.34, "formation_energy_eV": {"r²SCAN": 3.31, "HSE06": 3.22, "DD-PBE0": 3.29, "HISS": 3.46, "HSE06, relaxed": 3.22}}, "to_add_for_a_free_energy_eV": {"for its O, against 0.2 bar of O₂": {"100 °C": -0.41}, "for its H, against 0.05 bar of H₂": {"100 °C": 0.65}, "note": "Those two gases can't be in equilibrium together. In H₂, water sets a far lower potential for O, which wasn't calculated."}}], "level_(+2/0)_from_the_conduction_edge_eV": {"r²SCAN": -0.28, "HSE06": -0.53, "DD-PBE0": -1.08, "HISS": -0.94, "HSE06, relaxed": -0.55}, "that_level_with_the_lower_forms_one_hop_away_eV": {"r²SCAN": -0.63, "HSE06": -0.89, "DD-PBE0": -1.42, "HISS": -1.26, "HSE06, relaxed": -0.91}, "stable_charge_at_the_conduction_edge,_before_any_hop": {"r²SCAN": "0", "HSE06": "0", "DD-PBE0": "0", "HISS": "0", "HSE06, relaxed": "0"}, "those_methods_agree_on_it": true, "formation_energy_of_this_site's_vacancy_with_no_H,_before_any_settling_elsewhere,_by_charge_eV": {"0": {"r²SCAN": 3.31, "HSE06": 3.13, "DD-PBE0": 3.23, "HISS": 3.44, "HSE06, relaxed": 3.13}}, "energy_of_filling_it_from_H₂,_for_each_H,_with_electrons_at_the_conduction_edge_eV": {"from charge 0 to 0": {"r²SCAN": 0.35, "HSE06": 0.4, "DD-PBE0": 0.37, "HISS": 0.33, "HSE06, relaxed": 0.4}}, "note_on_the_runs": "A run of rough relaxations has up to four, with the time of all and the steps of the longest.", "run_times": ["rough r²SCAN relaxations of a search, in our DFT code, 30 runs (174 to 175 atoms): 88 to 2,640 s each on 4 vCPUs (AMD EPYC, Intel Xeon).", "relaxations with a learned potential, and not DFT, 2 runs (175 atoms): 5 s each on one shared H100.", "r²SCAN relaxation and single point, in our DFT code, 5 runs (174 to 175 atoms): 154 to 590 s each on 8 vCPUs (AMD EPYC, Intel Xeon).", "single points in HSE06, DD-PBE0, HISS, with the search for lower states, in our DFT code, 2 runs (175 atoms): 50 to 51 s each on one H100.", "HSE06 relaxation and single point, in our DFT code, 2 runs (175 atoms): 21 to 26 s each on one H100.", "r²SCAN force constants by finite differences, in our DFT code, 3 runs (174 to 175 atoms): 432 to 580 s each on 8 vCPUs (AMD EPYC, Intel Xeon).", "the molecule O₂ in each method, in our DFT code (2 atoms): 44 s on one H200.", "the molecule H₂ in each method, in our DFT code (2 atoms): 41 s on one H200.", "single points in HSE06, DD-PBE0, HISS, with the search for lower states, in our DFT code (174 atoms): 733 s on 16 vCPUs (AMD EPYC).", "HSE06 relaxation and single point, in our DFT code (174 atoms): 529 s on 16 vCPUs (Intel Xeon).", "single points in r²SCAN, HSE06, DD-PBE0, HISS, with the search for lower states, in our DFT code (174 atoms): 7,914 s on 32 vCPUs (Intel Xeon).", "single points in HSE06, with the search for lower states, in our DFT code (174 atoms): 40 s on one H100."]}